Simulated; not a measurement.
{"formula": "Sr2SnO4", "space_group": "I4/mmm", "property": "point defect", "of": {"defect": "interstitial Sn"}, "method": {"name": "r²SCAN supercell at one k-point, searched from several starting structures in PBEsol, relaxed in VASP, given its energies by single points in our DFT code, corrected for its size, and set against HSE06's band edges", "program": "VASP 6.6.1 for the supercells' structures, with our DFT code for their energies, our DFT code for the band edges and the permittivity, and pydefect 0.10.1 for the correction", "known_error": "This sort of defect wasn't checked systematically, but donors' levels deeper than 0.1 eV were 0.4 eV from measured ones on average, and anion vacancies' 0.6 eV; formation energies were 0.5 eV off for Schottky and Frenkel pairs, nearly all in halides, and a like calculation of neutral oxygen vacancies was 0.8 eV off. All those tests but the oxygen vacancies' had VASP's energies for the supercells, and not our DFT code's. The cells weren't relaxed again in our DFT code, which would usually change the energies only slightly. A capture's relaxation and emission peak are more sensitive to that."}, "notes": ["Charges from +4 to 0 were calculated, in a supercell of 63 atoms whose images lie 10.7 Å apart. There, at one mean-value k-point, away from Γ, VASP relaxed 19 defect structures with PBEsol, and then, with r²SCAN, the best at each charge that the defect held. A relaxation stops, often at its first step in the second functional, once it is predicted to gain under 4 meV more in the first or 8 meV in the second, and that gain is counted. One that runs out of steps may have up to 50 meV left. The size correction (after Kumagai and Oba) uses a static permittivity of 12 to 28 by axis.", "The remaining notes are on the crystal's structure and ground state.", "The gap in r²SCAN is typically 20 to 30% too narrow, by our tests."], "caution": "Some of these results are doubtful; see the notes after them.", "values": {"host_band_gap_eV": 4.51, "stable_charges": null, "transition_levels": [{"charges": "+4/+2", "above_valence_band_eV": 1.91, "below_conduction_band_eV": 2.6}, {"charges": "+2/+1", "above_valence_band_eV": null, "below_conduction_band_eV": null}, {"charges": "+1/0", "above_valence_band_eV": null, "below_conduction_band_eV": null}], "formation_energy_with_fermi_level_at_valence_band_top_eV": {"+4": -5.11, "+3": -2.88, "+2": -1.3, "+1": null, "0": 6.58}, "formation_energy_with_fermi_level_in_mid_gap_eV": 3.21, "growth_for_these_energies": {"favours_the_defect": "most", "chemical_potentials_from_elements_at_0_K_eV": {"Sn": 0.0}, "in_equilibrium_with": ["elemental Sn"]}, "opposite_growth": {"chemical_potentials_from_elements_at_0_K_eV": {"Sn": -4.35}, "in_equilibrium_with": ["O₂ gas at 1000 K and 1 bar", "solid SrO from the Materials Project"], "adds_to_formation_energy_eV": 4.35}, "unpaired_electrons": {"+4": 0, "+2": 0, "+1": null, "0": 0}, "capture_of_a_carrier": {"charge_before": 4, "captures": "electron", "zero_phonon_line_eV": 2.27, "relaxation_energy_eV": 1.54, "mean_phonon_energy_meV": 30, "huang_rhys_factor": 51.6, "classical_barrier_to_nonradiative_capture_eV": 0.09, "emission_peak_if_radiative_eV": 0.74, "emission_width_at_300_K_eV": 0.7}}, "structure": {"cell": {"a": 4.057, "c": 12.622}, "sites": [["Sr", "4e", 0, 0, 0.3537], ["Sn", "2a", 0, 0, 0], ["O", "4c", 0, 0.5, 0], ["O", "4e", 0, 0, 0.1633]], "relaxed_in": "r²SCAN", "starting_structure": "a calculated one from the Materials Project"}, "ground_state": {"method": "r²SCAN", "program": "our DFT code", "energy_above_hull_meV_per_atom": 6, "magnetic_order": "none"}, "notes_on_the_results": {"notes": ["Aligned by the mean electrostatic potential, HSE06's valence-band top lies 0.77 eV below r²SCAN's, and its conduction-band bottom 0.14 eV above r²SCAN's, whose gap is 3.60 eV with the supercell's settings. These values leave out spin–orbit coupling, which hardly changes the ground state's gap. Unless it is said below, a deep level stays put while those edges move, so its depth changes by that edge's shift.", "The formation energies and levels are from single points in our DFT code with r²SCAN, at the same k-point, on the structures that VASP relaxed: the perfect cell's and the defect's at charges of +4, +3, +2, +1 and 0. The elements' energies are our DFT code's too, as the chemical potentials are. The structures, the spins, the orbitals that decide which states count and the relaxation that follows a capture are VASP's. So are r²SCAN's own gap and band edges above.", "The level (+4/+2) takes more than one electron at once (negative U), and there the charge +3 lies 0.33 eV higher.", "At a charge of +2, it has 4 O at 2.15 to 2.30 Å, and one Sr atom has moved 2.2 Å away from it. At a charge of +1, with one unpaired electron and 58% of the atoms' spin on one Sn, it has 3 O at 2.14 to 2.35 Å, and one Sr atom has moved 0.9 Å away from it. At a charge of +4, it has 6 O at 2.00 to 2.19 Å, and one Sr atom has moved 2.2 Å away from it. At a charge of 0, it has 3 O at 2.24 to 2.46 Å, and one Sr atom has moved 1.1 Å away from it.", "At a charge of +4 the defect can capture an electron from the conduction-band bottom, which frees 2.27 eV. The atoms then move, by 5.2 amu^½ Å in mass-weighted distance, and give 1.54 eV to phonons, so the emission peaks at 0.74 eV. Of that relaxation, 0.39 eV is the correction for the cell's size, mostly for the ions' polarisation beyond it. The motion and its forces are only those within the cell. By the forces that set off that motion, the phonons' mean energy is 30 meV, and so the Huang–Rhys factor is 52. That makes the band 0.50 eV wide at half its height in the cold, and 0.70 eV at 300 K. The two states' parabolas cross 0.09 eV up, which is the classical barrier to capture without light. Any error in HSE06's gap passes into these energies. This capture is at the level (+4/+3), 2.23 eV above the valence-band top and 2.27 eV below the conduction-band bottom. That isn't among the levels above, since the state at a charge of +3 misses being stable by 0.33 eV where it comes nearest. In that state, with one unpaired electron and 41% of the atoms' spin on one Sn, it has 4 O at 2.09 to 2.20 Å, and one Sr atom has moved 2.2 Å away from it. Stiff modes rule the phonons' mean energy, so the Huang–Rhys factor is a lower bound. In our tests in GaN, this method's emission peaks were 0.15 to 0.9 eV too low.", "At a charge of 0 at least one starting structure didn't settle, or rearranged the whole cell, and is left out. No run was made at a negative charge, since the search stops where PBEsol shows no level of the defect's own for more electrons, so such a state isn't ruled out.", "O₂ is taken as no richer than at 1000 K and 1 bar, and all else is at 0 K. With the Fermi level near enough to the valence-band top its energy is below zero, so it would form until it had pushed the Fermi level back.", "The size correction reaches 2.8 eV, so the energy at a charge of +4 and +3 is less sure. The charge +1 is stable by only 0.01 eV, which is within this method's error, so it may not be stable at all. Each charge's spin was chosen in PBEsol, at a k-point that splits degenerate levels, so a higher one may be the true one. Only its likeliest places were calculated, so a lower one may have been missed. At a charge of +2 and +4 it has pushed one Sr so far that it may have taken that atom's site, and left that atom as the interstitial. The two may then cost less apart. Only the nearest neighbours are listed, so longer bonds may be left out. HSE06 often makes so wide a gap too narrow, by a few tenths of an eV or, in the widest, by over 2 eV, so levels may lie further from one edge or both than is given, and one just inside the true gap may be missed. The edges' error also passes into the formation energies of charged states, and of those with a shallow or localised carrier.", "At some charges this defect may be lower with a carrier that traps itself beside it, since such a trap wasn't sought at every charge. So the values that this is likeliest to change aren't given, and the others are for the structures that were found.", "The remaining notes are on the crystal's structure and ground state.", "The crystal lies 6 meV per atom above another structure of this formula, one from the Materials Project in space group P4_2/ncm."]}, "run_times": {"this_property": ["Our DFT code, r²SCAN single point, 7 runs: from 3 s (7 atoms, 100 k-points) to 86 s (64 atoms, 1 k-point, spin-polarised, charged cell) on 4 vCPUs, summing to 5.4 min.", "Our DFT code, HSE06 single point with band energies (7 atoms, 75 k-points, bands at 2 k-points): 16 s on 16 vCPUs (AMD EPYC).", "Our DFT code, r²SCAN single point with band energies (7 atoms, 243 k-points, bands at 4 k-points): 4 s on 4 vCPUs (AMD EPYC).", "Our DFT code, r²SCAN DFPT Γ-point phonons, permittivity and Born charges with their ground state (7 atoms, 100 k-points, further k-points of its own for the field's response): 16 s on 4 vCPUs (AMD EPYC).", "pydefect, finite-size charge corrections, 20 runs: 2 to 3 s each on 4 vCPUs, summing to 48 s.", "Its runs, timed or not, include those on the perfect crystal, and any on an element, but not those behind its hull of competing phases."]}}